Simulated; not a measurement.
{"formula": "Cs2SnI6", "space_group": "Fm-3m", "property": "relaxed structure and ground state", "method": {"name": "r²SCAN+D4", "program": "dft", "in_general": "The crystal is relaxed with density functional theory in a plane-wave PAW code, using r²SCAN+D4, with spin. That is r²SCAN, a meta-GGA functional, with the D4 correction for dispersion forces. DFT starts from a learned potential's guess (PET-MAD or PET-OMat) where that lies near the starting structure, and from the starting structure too where the guess goes far. A few collinear magnetic orders are tried wherever a moment survives, and the relaxation keeps the starting symmetry unless such an order lowers it. All this is at 0 K, for perfectly ordered crystals, without zero-point energy, spin–orbit coupling or a Hubbard U. D4 adds an attraction between pairs of atoms, whose strength goes by their elements, their numbers of neighbours and their estimated charges, and a term for triples. For many elements the pairs' strength can change abruptly with the number of neighbours, which put steps of up to 40 meV per atom in the energies of their measured crystals as we scaled the cells. Such steps turned up with Be, Na, Mg, K, Ca, Cr, Mn, Fe, Co, Ni, Rb, Sr, Tc, Ru, Pd, In, Sn, Cs, Ba, Eu, Re, Os, Tl and Pb, though seldom with some of them. Smaller ones, of up to about 7 meV per atom, also turned up with some of the other elements, most often Mo and W.", "caveats": ["Spin–orbit coupling, which is left out, may narrow or close this gap. In our tests on 207 iodides, pooled over methods from PBE and r²SCAN to hybrids and G₀W₀, it took 0.2 eV off the gap in the median, and up to 0.5."]}, "notes": ["The dispersion term of r²SCAN+D4 can change abruptly with an atom's number of neighbours. As we scaled measured crystals' cells, this put steps of up to 7 meV per atom in the energies of some with Sn, and of up to 5 meV per atom in the energies of some with Cs. We didn't check this crystal or its elements' references for such a step. One could make its cell and energy wrong."], "structure": {"cell": {"a": 11.73}, "sites": [["Cs", "8c", 0.25, 0.25, 0.25], ["Sn", "4a", 0, 0, 0], ["I", "24e", 0.2455, 0, 0]], "relaxed_in": "r²SCAN+D4", "starting_structure": "a measured one from the Crystallography Open Database", "before_relaxation": {"space_group": "Fm-3m", "cell": {"a": 11.628}, "sites": [["Cs", "8c", 0.25, 0.25, 0.25], ["Sn", "4a", 0, 0, 0], ["I", "24e", 0.2454, 0, 0]]}}, "values": {"volume_Å3_per_atom": 44.83, "density_g_per_cm3": 4.72, "formation_energy_eV_per_atom": -1.07, "band_gap_eV": 0.38, "least_direct_gap_eV": 0.38, "magnetic_order": "none"}, "measured": ["Measured at an unlisted temperature: a = 11.628 Å (Stoumpos et al., Inorganic Chemistry, 2013; COD 4335642). The relaxed volume is 2.6% larger. In the measured cell, the relaxed fractional coordinates put every atom within 0.01 Å of its measured place."], "notes_on_the_results": {"notes": ["Relaxed Cs₂SnI₆: space group Fm-3m, 9 atoms in the primitive cell, 44.83 Å³ per atom, 4.72 g/cm³", "Neighbours: Cs has 12 I at 4.15 Å [CsI₁₂ cuboctahedron]. Sn has 6 I at 2.88 Å [SnI₆ octahedron]. I has 1 Sn at 2.88 Å and 4 Cs at 4.15 Å.", "Formation energy: −1.070 eV per atom, from bcc Cs (space group Im-3m), grey Sn (space group Fd-3m) and solid I₂ (space group Cmce).", "Magnetism: no moments survive from a start with parallel spins.", "Band gap (r²SCAN+D4): 0.38 eV, direct, at Γ. Spin–orbit coupling, which is left out, may narrow or close this gap. In our tests on 207 iodides, pooled over methods from PBE and r²SCAN to hybrids and G₀W₀, it took 0.2 eV off the gap in the median, and up to 0.5."]}, "run_times": {"this_calculation": ["r²SCAN+D4 single point, 3 runs (9 atoms, 3×3×3 k-mesh): from 4 s (light settings) to 9 s (spin-polarised) on 4 vCPUs, summing to 21 s.", "r²SCAN+D4 relaxation, 2 runs (9 atoms): 11 s (5×5×5 k-mesh, 2 steps) and 14 s (4×4×4 k-mesh, 4 steps) on 4 vCPUs (Intel Xeon).", "r²SCAN+D4 single point with band energies, 2 runs (9 atoms, 4×4×4 k-mesh): 5 s (bands at 2 k-points) and 14 s (bands at 32 k-points) on 4 vCPUs (Intel Xeon).", "Together these used 4.3 vCPU-minutes."]}}